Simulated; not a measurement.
{"property": "capture of carriers at a defect's level", "host": "α-Al₂O₃", "formula": "Al2O3", "space_group": "R-3c", "defect": "Ca on a site of Al next to Ca on a site of Al", "symbol": "Ca_Al–Ca_Al", "level": "(0/-1)", "series": ["Capture at the levels of Ca_Al–Ca_Al in α-Al₂O₃", "Capture at the (0/-1) level of Ca_Al in α-Al₂O₃, alone and with a neighbouring defect"], "method": "Every value is calculated by DFT, and not measured, in our plane-wave PAW DFT code. Each is under its method's name: the screened hybrid HSE06; DD-r²SCAN, which is r²SCAN with a share of 1/ε∞ = 0.322 of unscreened exact exchange; the middle-range hybrid HISS; or plain r²SCAN, whose gap is too narrow. The cell has 190 sites, on r²SCAN's lattice, with one mean-value k-point and smooth cutoffs centred on 510 eV (HSE06 and HISS) and 540 eV (DD-r²SCAN and r²SCAN). Each charge's start came from a search of many sites, shapes and spins in r²SCAN and HSE06, on an earlier build. HSE06 relaxed those starts. To find two states that a downhill path joins, one charge's structure is then given the other charge and relaxed. Each method relaxed both states at those spins, and followed each along the line through the minima, with closed shells kept unpolarised. Lower electronic states were searched for at both minima's structures, and not at the other points. The points take a looser SCF tolerance than the default, which moved a test's energy by under 0.2 meV. Where the carrier leaves its orbital on the defect, the difference of the two curves is extended as a straight line. Levels have Kumagai and Oba's correction (Phys. Rev. B 89, 195205), and count from that method's own band edges. The ions beyond the cell are added, as a second vibration that a point charge displaces, to the relaxation energies, Huang–Rhys factors, light, barriers and cross-sections. Cross-sections follow Alkauskas, Yan and Van de Walle (Phys. Rev. B 90, 075202), on each method's anharmonic curves. All take HSE06's electron–phonon coupling with the bands within 26 meV of the edge, uncorrected for the cell's charge, and a point charge's Sommerfeld factor at HSE06's harmonic mean mass. That analysis is by our own code. There is no spin–orbit coupling, dispersion term, vibrational entropy or narrowing of the gap by vibrations.", "lab_check": {"result": "This kind missed most of the marks that were set before it was compared with measurements. Only its levels passed. The figures are HSE06's, mostly for Si, Ge and GaN, and no gate oxide or silicon nitride was checked.", "levels": "Passed in HSE06 and DD-r²SCAN, and missed in the other two. 55 of 57 were found, and missed by 0.13 eV on average (10% of the gap), and by up to 0.67. DD-r²SCAN's missed by 0.13, HISS's by 0.18 and r²SCAN's by 0.28. Differences within a host missed by 0.14 eV, which is 90% of their mean size, though those over 0.2 eV had the right sign in 93% of pairs. The only three in oxides (Ga₂O₃ and ZnO) were all about 0.4 eV too shallow (34 to 71% of their depth). HSE06's gaps of GaN and AlN are 8% too narrow, and the other hybrids' 5 to 16% too wide. Oxides' gaps may be further off.", "relaxation_energies": "Missed. 20 were too large by 0.17 eV on average (53% of the measured mean), as an offset and not a factor, and the other hybrids' were larger still. In GaN about 0.07 eV of that comes from how the measured ones are defined. Changes within a host were good to 28%, and those over 0.1 eV had the right sign in 96% of pairs. Ten phonon energies were 37% too low, largely as they leave out the ions beyond the cell.", "light": "Missed. All 16 energies were too low, by 0.45 eV on average (17%; DD-r²SCAN's missed by 12% and HISS's by 11%) and by up to 1.3 in ZnO, though changes over 0.2 eV within a host all had the right sign. Ten widths in GaN were within 11% on average, but their order was unreliable.", "cross_sections": "Missed badly. 30 of 44 got a value. The 16 that release under three times their relaxation energy were off by a median factor of 10, and by up to 10⁵. The other 14 were off by a median factor of about 6,000, and by up to 10¹⁰ or more, nearly all too low, as were all 7 at attractive centres.", "barriers": "Missed. The cross-sections' own had a value for only 11, which missed by 0.02 eV on average, or as much as their size. Of the 16 classical barriers on the curves, 8 were under 0.1 eV, and the rest were 0.12 to 2.3 eV. So a high barrier or a small cross-section here doesn't show that the real capture is slow."}, "known_error": "A random sample, of 69 levels of 25 defects, was repeated in HSE06 in a cell about twice as large, at one k-point. In gaps over 2 eV the levels moved by 0.3% of the gap on average, the relaxation energies by 1.5% of their mean and the barriers by 5% of theirs. In narrower gaps those were 1.3%, 7% and 27%, the last mostly in a few cases. Cross-sections typically moved under twofold, but at worst by over 10⁵ (in Ge). By the later, fuller set of those repeats, about one in nine distances between the minima, and one in seven Huang–Rhys factors, moved by 10% or more. Searching 26 crossings in all coordinates changed their barriers by about 20% of their mean, and lowered 5 by over 0.1 eV. In a small cell, VASP's HSE06 repeated 172 sums of the two relaxation energies to 0.3% of their mean in the wider gaps, and to 0.5% in the narrower. In one more it ended in another electronic state, and was 55% higher. A barrier that rests on an extended curve is rough. Searching 61 defects again, with three times the random moves, found a lower state at 7 of their 183 stable charges (4%).", "definitions": "Q is the mass-weighted distance along the straight line from the higher charge's minimum (x = 0) to the lower's (x = 1). A charge's relaxation energy is its energy at the other's structure above its own minimum. Its phonon energy is from the cell's curvature along Q about that minimum, and its Huang–Rhys factor counts the phonons in its relaxation. A barrier on the curves is the least classical energy at which the two states meet, with the carrier at its band's edge. Tunnelling or a crossing off the line can make a real activation energy far lower, and a repulsive centre's field adds to it. Marcus's is (released − λ)²/4λ, for the mean relaxation energy λ, where the two are within twofold. A capture is inverted if it releases more than the final charge's relaxation energy. Light's energies are vertical ones, between the level and that band's edge. They're given where they lie in the gap and both charges keep the carrier on the defect, and don't show that it glows. A width is at half height, for a Gaussian. It takes one vibration along the line for all those in the cell, and so is narrower than they would give wherever soft and stiff ones both take part. A cross-section is for direct capture by many phonons alone, into one final structure, and is the coefficient over √(3kT/m), with the density-of-states mass. It leaves out capture through excited or hydrogen-like states, other vibrations, Auger capture and light, so a real one can be far larger. The carrier is taken to be in its band, though many oxides trap holes by themselves. A host's atom between the sites, with an empty site beside it, has sometimes just swung aside by about 1 Å, with its bonds whole. A small v is a vacancy.", "notes_with_values_in_HSE06_unless_they_name_another_method": ["Some of these results are doubtful; see the notes after them."], "band_gap_eV": {"HSE06": 8.11, "DD-r²SCAN": 10.15, "HISS": 9.45, "r²SCAN": 7.15}, "level_above_valence_band_eV": {"HSE06": 1.49, "DD-r²SCAN": 2.44, "HISS": 2.17, "r²SCAN": 0.36}, "distance_between_the_minima_u½Å": {"HSE06": 3.33, "DD-r²SCAN": 3.38, "HISS": 3.38, "r²SCAN": 3.51}, "longest_move_of_an_atom_Å": {"HSE06": 0.53, "DD-r²SCAN": 0.52, "HISS": 0.53, "r²SCAN": 0.54}, "part_of_each_relaxation_energy_from_ions_beyond_the_cell_eV": 0.39, "states": [{"charge": 0, "net_spin_μB": 0, "structure_in_HSE06": "One Ca lies 0.42 Å from a 6-fold site of Al, with 6 O at 2.09 to 2.43 Å. One Ca lies 0.60 Å from a 6-fold site of Al, with 9 O at 2.04 to 2.86 Å. Those two atoms are 3.53 Å apart. Of the host's other atoms, these have drawn together: O–O from 2.53 to 1.46 Å. Of the host's other atoms, these have drawn apart: Al–O from 1.86 to 2.60 Å.", "relaxation_is_a_rough_one_from_an_extended_curve_in": "HSE06 and r²SCAN", "relaxation_energy_eV": {"HSE06": 2.26, "DD-r²SCAN": 2.86, "HISS": 2.98, "r²SCAN": 1.42}, "phonon_energy_meV": {"HSE06": 79, "DD-r²SCAN": 81, "HISS": 84, "r²SCAN": 70}, "Huang_Rhys_factor": {"HSE06": 27.0, "DD-r²SCAN": 34.0, "HISS": 34.0, "r²SCAN": 18.0}}, {"charge": -1, "net_spin_μB": 1, "structure_in_HSE06": "One Ca lies 0.33 Å from a 6-fold site of Al, with 6 O at 2.08 to 2.34 Å. One Ca lies 0.40 Å from a 6-fold site of Al, with 6 O at 2.05 to 2.40 Å. Those two atoms are 3.48 Å apart.", "relaxation_energy_eV": {"HSE06": 5.02, "DD-r²SCAN": 5.3, "HISS": 5.45, "r²SCAN": 4.72}, "phonon_energy_meV": {"HSE06": 50, "DD-r²SCAN": 51, "HISS": 51, "r²SCAN": 43}, "Huang_Rhys_factor": {"HSE06": 97.0, "DD-r²SCAN": 100.0, "HISS": 100.0, "r²SCAN": 100.0}}], "electron_capture": {"reaction": "Ca_Al–Ca_Al(0) + e⁻ → Ca_Al–Ca_Al(-1)", "centre": "neutral", "energy_released_eV": {"HSE06": 6.62, "DD-r²SCAN": 7.71, "HISS": 7.28, "r²SCAN": 6.79}, "barrier_rests_on_an_extended_curve_in": "HSE06, DD-r²SCAN, HISS and r²SCAN", "barrier_on_the_curves_eV": {"DD-r²SCAN": "0.4 to 0.5, by where the extension begins", "r²SCAN": "0.3 to 0.5, by where the extension begins"}, "Marcus's_barrier_eV": {"DD-r²SCAN": 0.81, "HISS": 0.56}, "emitted_light_eV": {"HSE06": 1.6, "DD-r²SCAN": 2.41, "HISS": 1.83, "r²SCAN": 2.07}, "its_width_at_0_K_eV": {"DD-r²SCAN": 1.49, "r²SCAN": 1.43}, "doubts_on_the_cross_section": "In HSE06 and HISS the curves cross close to the minimum at which the coupling was taken, where a coupling that is linear in the move vanishes, so the cross-section may be off tenfold or more, mostly by being too small.", "direct_multiphonon_cross_section_at_300_K_cm²": {"HSE06": 3e-16, "HISS": 1.8e-16}, "its_range_among_the_hybrids_in_decades": 0.2, "in_HSE06": {"coupling_eV_per_u½Å": 0.3, "coupling_taken_at": "Ca_Al–Ca_Al(0)", "Sommerfeld_factor_at_300_K": 1.0, "coefficient_at_300_K_cm³_per_s": 5.6e-09, "cross_section_cm²": {"150 K": 3.5e-16, "450 K": 3.4e-16}, "its_activation_energy_near_300_K_eV": 0.0}}, "hole_capture": {"reaction": "Ca_Al–Ca_Al(-1) + h⁺ → Ca_Al–Ca_Al(0)", "centre": "attractive", "energy_released_eV": {"HSE06": 1.49, "DD-r²SCAN": 2.44, "HISS": 2.17, "r²SCAN": 0.36}, "barrier_rests_on_an_extended_curve_in": "HSE06 and r²SCAN", "barrier_on_the_curves_eV": {"DD-r²SCAN": 0.07, "r²SCAN": "0.3 to 0.6, by where the extension begins"}, "Marcus's_barrier_eV": {"DD-r²SCAN": 0.16, "HISS": 0.25}, "absorbed_light_that_frees_the_carrier_eV": {"HSE06": 6.51, "DD-r²SCAN": 7.74, "HISS": 7.62, "r²SCAN": 5.08}, "doubts_on_the_cross_section": "An attractive centre often captures much faster through its hydrogen-like states. A value over 2.0e-14 cm² passes what s-wave scattering allows at 300 K, so it only shows that the capture is very fast.", "direct_multiphonon_cross_section_at_300_K_cm²": {"HSE06": 6.4e-16, "DD-r²SCAN": 4.8e-14, "HISS": 3.9e-16}, "its_range_among_the_hybrids_in_decades": 2.1, "in_HSE06": {"coupling_eV_per_u½Å": 0.019, "coupling_taken_at": "Ca_Al–Ca_Al(0)", "Sommerfeld_factor_at_300_K": 15.0, "coefficient_at_300_K_cm³_per_s": 5.1e-09, "cross_section_cm²": {"150 K": 2.3e-16, "450 K": 1.4e-15}, "its_activation_energy_near_300_K_eV": 0.05}}, "agreement_between_methods": {"the_level_lies": {"in the gap's lower half": "HSE06, DD-r²SCAN, HISS and r²SCAN"}, "the_lower_barrier_on_the_curves_is": {"neither, within 0.05 eV or both too high": "HSE06 and HISS"}, "the_electron's_capture_is": {"inverted": "HSE06, DD-r²SCAN, HISS and r²SCAN"}, "the_hole's_capture_is": {"not inverted": "HSE06, DD-r²SCAN, HISS and r²SCAN"}, "range_of_λ_among_the_hybrids_as_percent_of_its_mean": 14}, "atoms_in_HSE06": {"orbital_that_takes_the_carrier": "By Löwdin's projections at x = 0.4 and one k-point, which can make like atoms differ, it has 43% on O6 (mostly p) and 43% on O9 (mostly p), and 2% on the half of the atoms that is furthest from the defect.", "bonds_and_near_distances_that_change_most_Å_from_0_to_-1": ["O6–O9 1.461 → 2.196", "Al1–O9 2.602 → 1.959", "O10–Ca2 2.786 → 3.001", "O11–Ca2 2.846 → 3.036", "O12–Ca2 2.860 → 3.039", "Al1–O13 1.816 → 1.953"], "columns": "atom | place at x = 0, in Å from the defect's middle | move to x = 1, in Å | moments at x = 0 and 1, in μB | Bader charges likewise", "nearest_atoms": ["Ca1 | -0.04 -1.30 -1.19 | 0.04 -0.07 -0.06 | 0.00 0.03 | 1.56 1.54", "Ca2 | 0.04 1.30 1.19 | -0.02 -0.01 -0.20 | 0.00 0.00 | 1.54 1.53", "O1 | 0.92 3.12 1.49 | -0.02 -0.05 0.00 | 0.00 0.00 | -1.68 -1.68", "O2 | 1.10 -0.44 1.39 | 0.01 0.03 0.03 | 0.00 0.00 | -1.68 -1.68", "O3 | -2.01 1.17 1.51 | 0.02 0.00 0.00 | 0.00 0.00 | -1.68 -1.68", "O4 | 1.96 -1.64 -0.71 | 0.03 0.00 0.01 | 0.00 0.00 | -1.67 -1.68", "O5 | -1.05 -3.07 -0.69 | -0.01 -0.02 0.01 | 0.00 0.00 | -1.67 -1.68", "O6 | -1.00 0.66 -0.73 | -0.01 -0.23 -0.04 | 0.00 0.46 | -0.89 -1.24", "O7 | 0.76 -0.14 -3.01 | -0.02 0.03 0.01 | 0.00 0.00 | -1.69 -1.69", "O8 | -1.51 -1.48 -2.96 | -0.01 -0.02 -0.01 | 0.00 0.00 | -1.69 -1.69", "O9 | -0.94 2.12 -0.78 | 0.19 0.49 -0.07 | 0.00 0.40 | -0.87 -1.35", "O10 | 1.62 1.36 3.49 | 0.02 0.00 0.04 | 0.00 0.00 | -1.72 -1.72", "O11 | -0.89 2.62 3.53 | -0.01 0.01 0.02 | 0.00 0.00 | -1.72 -1.73", "O12 | -0.70 -0.19 3.52 | 0.00 -0.01 0.03 | 0.00 0.00 | -1.72 -1.73", "Al1 | 0.14 4.25 0.27 | -0.08 -0.16 -0.12 | 0.00 0.01 | 2.58 2.58", "O13 | 0.80 5.46 1.46 | -0.05 -0.05 -0.03 | 0.00 0.00 | -1.73 -1.72"]}, "curves_in_HSE06": {"columns": "x | Q in u½Å | the cell's energy in eV above its own minimum, of Ca_Al–Ca_Al(0) | of Ca_Al–Ca_Al(-1). Brackets mark a point that the curve leaves out, as one charge's electrons are changing their state there or before it, and a dash one that wasn't obtained.", "points": ["-0.43 | -1.44 | 2.662 | –", "-0.34 | -1.14 | 1.449 | –", "-0.24 | -0.81 | 0.632 | (7.344)", "-0.16 | -0.54 | 0.252 | (6.515)", "0.00 | 0.00 | 0.000 | 4.624", "0.20 | 0.67 | 0.243 | 2.626", "0.40 | 1.33 | 0.756 | 1.315", "0.60 | 2.00 | 1.259 | 0.536", "0.80 | 2.66 | 1.553 | 0.128", "1.00 | 3.33 | (1.672) | 0.000", "1.21 | 4.02 | (1.788) | 0.143", "1.42 | 4.73 | (2.124) | 0.637", "1.61 | 5.35 | (2.795) | 1.451", "1.78 | 5.92 | – | 2.661"]}, "host_crystal": {"primitive_cell_Å": ["-4.7596 0.0000 0.0000", "2.3798 -4.1219 0.0000", "-2.3798 1.3740 4.3321"], "supercell_matrix": [[-2, -3, -1], [0, 2, -1], [3, 0, -1]], "nearest_image_Å": 12.7, "means_over_directions_in_r²SCAN": {"optical_permittivity": 3.1, "static_permittivity": 10.1, "mean_longitudinal_optical_phonon_meV": 108}, "masses_of_one_band_and_valley_in_HSE06": {"electron": {"density_of_states": 0.38, "harmonic_mean": 0.38}, "hole": {"density_of_states": 2.1, "harmonic_mean": 0.9}}}, "notes_on_the_results": {"notes_with_values_in_HSE06_unless_they_name_another_method": ["In r²SCAN the search's lowest Ca_Al–Ca_Al(0) had a net spin of 2 μB, but that method's values here are at HSE06's spin.", "At the other charge's structure Ca_Al–Ca_Al(0) has a lower electronic state than the one whose values are given: by 0.92 eV in DD-r²SCAN (net spin 0 μB) and 0.82 eV in HISS (net spin 0 μB).", "In DD-r²SCAN the range of the electron's barrier includes an extension from a point at which two orbitals seem to mix, which tends to be too high."]}, "run_times": ["HSE06 relaxation and search for lower electronic states in our DFT code, 3 runs (190 atoms): 19 to 27 s each on one H100.", "HSE06 in our DFT code: both charges' relaxations, the points of both curves, and the searches for lower electronic states (190 atoms): 202 s on one H100.", "HSE06 relaxation of the perfect supercell, and band edges in the primitive cell, in our DFT code (190 atoms): 22 s on one H200.", "HSE06 electron–phonon couplings with the band edges in our DFT code (190 atoms): 58 s on one H100.", "DD-r²SCAN in our DFT code: both charges' relaxations, the points of both curves, and the searches for lower electronic states (190 atoms): 308 s on one H100.", "DD-r²SCAN relaxation of the perfect supercell, and band edges in the primitive cell, in our DFT code (190 atoms): 14 s on one H200.", "HISS in our DFT code: both charges' relaxations, the points of both curves, and the searches for lower electronic states (190 atoms): 261 s on one H100.", "HISS relaxation of the perfect supercell, and band edges in the primitive cell, in our DFT code (190 atoms): 28 s on one H200.", "r²SCAN in our DFT code: both charges' relaxations, the points of both curves, and the searches for lower electronic states (190 atoms): 783 s on 32 vCPUs (AMD EPYC 9755).", "r²SCAN relaxation of the perfect supercell, and band edges in the primitive cell, in our DFT code (190 atoms): 12 s on 32 vCPUs (AMD EPYC)."]}